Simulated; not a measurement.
{"formula": "Sc4MgCo", "space_group": "F-43m", "property": "Bader charges", "method": {"name": "r²SCAN, with Bader's analysis of the density", "program": "our DFT code", "known_error": "In our tests on over 100 crystals, our DFT code's and VASP's mean charges of an element differed by 0.01 e in the median, and by about 0.3 e at most, in perchlorates, where our DFT code's match a calculation with all the electrons."}, "notes": ["Sites are numbered by element in the order of the structure's list, and are given only where an element's atoms differ by 0.05 e or more.", "A Bader charge is not an oxidation state: in a salt it's usually smaller, and in an alloy it also counts how the atoms share the space.", "Our own script averages the atoms' charges, and gives any maximum of the density on a bond between two like atoms of a non-metal or metalloid to those atoms.", "Electrons between the atoms, as in an electride, count as an atom's unless the density has a maximum there.", "The remaining notes are on the crystal's structure and ground state.", "r²SCAN puts the magnetic metals Cr, Fe and Co too low in energy beside many of their compounds, so one that has been made can seem unstable, most of all where that element is among its competing phases."], "caution": "The crystal's structure or ground state is in some doubt; see the notes after the results.", "values": {"mean_charges_e": {"Sc": 1.0, "Mg": -0.54, "Co": -2.93}, "charges_of_unlike_sites_e": {"Sc1": 1.23, "Sc2": 0.73, "Sc3": 1.11}, "mean_basin_volumes_Å3": {"Sc": 16.7, "Mg": 23.8, "Co": 32.7}, "electrons_outside_the_atoms_per_formula_unit": 0.52}, "structure": {"cell": {"a": 12.693}, "sites": [["Sc", "16e", 0.0935, 0.0935, 0.0935], ["Sc", "24f", 0.3116, 0, 0], ["Sc", "24g", 0.5639, 0.25, 0.25], ["Mg", "16e", 0.3309, 0.3309, 0.3309], ["Co", "16e", 0.8898, 0.8898, 0.8898]], "relaxed_in": "r²SCAN", "starting_structure": "a calculated one from the Alexandria database"}, "ground_state": {"method": "r²SCAN", "program": "our DFT code", "energy_above_hull_meV_per_atom": 78, "magnetic_order": "ferrimagnetic", "kind_of_order_is_decided_in_this_method": false}, "notes_on_the_results": {"notes": ["The density has maxima away from the nuclei, whose 0.52 electrons per formula unit belong to no atom.", "The basins leave out 4% of the cell, where the density is under 0.001 electrons per bohr³ or belongs to no atom.", "The remaining notes are on the crystal's structure and ground state.", "The magnetic order is undecided, since the lowest states are too close to rank with confidence. DFT often gives a metal weak moments that the real one lacks, so this one's may not be real."]}, "run_times": {"this_property": ["Our DFT code, r²SCAN single point with Bader charges (24 atoms, 6×6×6 k-mesh, spin-polarised): 2.0 min on 16 vCPUs (Intel Xeon)."]}}